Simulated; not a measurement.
{"formula": "Zr6CrSi2", "space_group": "P-62m", "property": "magnetocrystalline anisotropy and orbital moments", "method": {"name": "r²SCAN with spin–orbit coupling, in the projected form, by second variation, summed by tetrahedra", "program": "dft", "known_error": "On 20 ferromagnetic metals in our tests, given their measured structures and orders, it had the measured easy direction for 16 and the anisotropy constant within a factor of two for 10, but another order can reverse its sign. r²SCAN has no unique form for spins that can tilt. On 60 random magnets with small cells, in the DFT code but with smearing, older PAW data and coarser k-meshes, the spin–orbit part in its multicollinear form, which we trust less, differed from the projected form's by a median of 21%, and had the other sign for 6. In the projected form, second variation came within 10% of self-consistent runs for 56 of the 58 of those that had both."}, "notes": ["The anisotropy is for 0 K, and includes the dipolar energy. We haven't tested the orbital moments against measurements.", "An element's sites are numbered as they come in the structure.", "The remaining notes are on the crystal's structure and ground state.", "r²SCAN puts the magnetic metals Cr, Fe and Co too low in energy beside many of their compounds, so one that has been made can seem unstable, most of all where that element is among its competing phases.", "r²SCAN can give a metal moments that are too large, or that the real one lacks, and can choose the wrong order."], "caution": "The crystal's structure or ground state is in some doubt; see the notes after the results.", "structure": {"cell": {"a": 7.476, "c": 3.706}, "sites": [["Zr", "3f", 0.41, 0, 0], ["Zr", "3g", 0.7437, 0, 0.5], ["Cr", "1a", 0, 0, 0], ["Si", "2d", "1/3", "2/3", 0.5]], "relaxed_in": "r²SCAN", "starting_structure": "a guess, made by putting other elements into a known structure and scaling its cell"}, "values": {"anisotropy_constant_MJ_per_m3": -0.085, "anisotropy_energy_meV_per_magnetic_atom": -0.096, "easy_plane_at_right_angles_to": "c", "direction_is_clear_of_the_k_point_error": true, "orbital_moments_μB": {"spins along c": {"Zr1": -0.008, "Cr": -0.029}, "spins along [210]": {"Zr1": -0.008, "Cr": -0.033}}}, "ground_state": {"method": "r²SCAN", "program": "dft", "energy_above_hull_meV_per_atom": 136, "magnetic_order": "antiferromagnetic"}, "notes_on_the_results": {"notes": ["In the calculated order, spins are opposed in all of the Cr–Cr pairs at 3.71 Å. The real crystal's pattern can be another.", "Spin–orbit coupling is added to the collinear state by second variation. In r²SCAN the spin moments within atomic spheres are Zr1 ±0.23 and ±0.20; Cr ±2.46 μB.", "The spins lie in the plane at right angles to c. Along c they cost 0.096 meV per magnetic atom more, so K = −0.085 MJ/m³, to within about 0.004 from the k-points and how they are summed. The order has less symmetry than the crystal, and this is for the domain whose spins are reversed by the shortest step along [110] and kept by that along b.", "In meV per magnetic atom, the energy along [210] less that along c is made of −0.089 from spin–orbit coupling in second variation with smearing, +0.000 from removing the smearing and −0.007 from the dipolar fields between the atoms (without a sample's shape). Half the change in each element's spin–orbit energy is Zr +0.006, Cr −0.088, Si −0.002. That splits what two elements cause together equally between them, and would add up to the first part if second order were exact.", "Orbital moments are means over a site's atoms, projected on orthogonalised (Löwdin) atomic orbitals, in second variation, and positive where parallel to the atom's spin.", "The dipolar part is summed over the spin density of the run without spin–orbit coupling. It leaves out each atom's field on itself, taking an atom to be all the points that lie nearest to it.", "In its projected form, r²SCAN sees the spin density only along the direction that is being tested, so a tilt of the spins away from that direction has no exchange field.", "The finest k-mesh has 1,000 points. The directions' energies are summed on it by tetrahedra, which have no smearing but converge more slowly with the k-mesh. The density, the spin and orbital moments and the elements' shares have a Gaussian smearing of 0.1 eV. The PAW data and the cutoff, of 528 eV, are the defaults of the DFT code.", "The remaining notes are on the crystal's structure and ground state.", "Against the structure on which the magnetic orders were first compared, the lowest one's relaxation strains the crystal by up to 1.0%."]}, "run_times": {"this_property": ["r²SCAN single point (18 atoms, 5×5×5 k-mesh, spin-polarised): 1.8 min on 8 vCPUs (Intel Xeon).", "NumPy and SciPy, dipolar sum over the spin density: 15 s on 8 vCPUs (Intel Xeon).", "r²SCAN single point with force-theorem magnetic anisotropy, continued from the converged state (18 atoms, 5×5×5 k-mesh, 10×10×10 k-mesh for the non-self-consistent bands, spin-polarised): 9.5 min on 8 vCPUs (Intel Xeon).", "Together these used 92 vCPU-minutes."]}}